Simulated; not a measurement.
{"formula": "HfTaTe4", "space_group": "C2/m", "property": "orbital make-up of the electronic states", "method": {"name": "r²SCAN+rVV10, with Löwdin's projections of the states", "program": "our DFT code", "known_error": "In our tests on 61 crystals, our DFT code and VASP agreed within 0.05 eV on a centre and 1 point on a share nine times in ten, but another choice of orbitals often changes a share by 10 to 60% of itself, and typically moves a centre by 0.1 eV, or by 0.3 for an early metal's d and 0.7 for a metal's p."}, "notes": ["Our DFT code projects the states on free atoms' orbitals, made orthogonal by Löwdin's method, and our own script averages over energy, so counts and shares are approximate.", "A shell's centre is the mean energy of the middle 80% of its filled states, over all its element's atoms, and its marks are the means around their 10% and 90% points. Its count includes its share of the bonds, so a formally empty shell has one too.", "Energies are from the Fermi level, and states are counted down to −17 eV. A shell may have gaps between its marks, so its centre is a mean and needn't be a level. Weight in a distant band can pull a mark far out, and the centre too.", "Densities of states are of both spins, and are converged to about 5%, except beside narrow peaks and in dips. Those at the Fermi level are averaged over about 0.1 eV, so beside a steep edge they take in its tail.", "The rest of the states lies in shells that aren't named, such as most elements' outer s, or in no orbital, as between the atoms. Most metals' empty p shells aren't projected on, so their neighbours' counts and shares take in part of that weight.", "These states are calculated without spin–orbit coupling, which would split Hf 5d, Ta 5d and Te 5p."], "values": {"filled_shells": {"Hf 5d": {"electrons_per_atom": 3.0, "centre_eV": null, "lower_mark_eV": null, "upper_mark_eV": -0.9}, "Ta 5d": {"electrons_per_atom": 3.9, "centre_eV": -2.97, "lower_mark_eV": null, "upper_mark_eV": -0.5}, "Te 5s": {"electrons_per_atom": 1.8, "centre_eV": -11.58, "lower_mark_eV": -12.4, "upper_mark_eV": -7.9}, "Te 5p": {"electrons_per_atom": 4.3, "centre_eV": -3.21, "lower_mark_eV": -5.1, "upper_mark_eV": -1.4}}, "states_at_the_fermi_level_per_eV_per_atom": 0.45, "mean_states_per_eV_per_atom_in_ranges_from_the_fermi_level": {"−1.5 to 0 eV": 0.35, "−0.3 to 0 eV": 0.4, "0 to 0.3 eV": 0.53, "0 to 1.5 eV": 0.57}, "shares_at_the_fermi_level_percent": {"Ta 5d": 44, "Te 5p": 30, "Hf 5d": 21, "Te 5s": 1, "the rest": 4}, "states_at_the_fermi_level_per_eV_per_atom_of_its_element": {"Hf 5d": 0.56, "Ta 5d": 1.2, "Te 5s": 0.009, "Te 5p": 0.2}}, "structure": {"cell": {"a": 15.178, "b": 3.828, "c": 6.634, "beta": 116.15}, "sites": [["Hf", "2a", 0, 0, 0], ["Ta", "2d", 0, 0.5, 0.5], ["Te", "4i", 0.1294, 0, 0.469], ["Te", "4i", 0.369, 0, 0.0406]], "relaxed_in": "r²SCAN+rVV10", "starting_structure": "a calculated one from the Alexandria database"}, "ground_state": {"method": "r²SCAN+rVV10", "program": "our DFT code", "energy_above_hull_meV_per_atom": 45, "magnetic_order": "none"}, "notes_on_the_results": {"notes": ["Part of Hf 5d lies far down, among the s bands, which pull its lower mark down to −9.1 eV, and can pull its centre too, which comes out at −3.26 eV, so neither is given as a value.", "Part of Ta 5d lies far down, among the s bands, which pull its lower mark down to −7.4 eV, so that isn't given as a value.", "Within 1.5 eV of the Fermi level the density of states, per eV and atom and averaged over about 0.1 eV, is highest (0.74) at the upper end of that range. Within 1.5 eV of the Fermi level it is lowest (0.23) at −0.70 eV."]}, "run_times": {"this_property": ["Our DFT code, r²SCAN+rVV10 single point with density of states (6 atoms, 600 k-points, 3,564-point k-mesh for the density of states): 37 s on 16 vCPUs (AMD EPYC)."]}}